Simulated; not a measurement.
{"formula": "Lu3RuO7", "space_group": "Amm2", "property": "electronic permittivity and Born charges", "method": {"name": "HSE06 perturbation theory, with the ions held, on the structure from r²SCAN, in its magnetic order and averaged over that order's domains", "program": "dft", "known_error": "In our tests of HSE06 on 15 magnetic insulators, beside four in which it gave no value or didn't finish, the electronic permittivity was typically 6% from the measured one, and no crystal's mean error was much over 10%, except in two compounds of Eu, whose values were 20 and 51% too high, but no tested crystal had a moment on a 4d or 5d metal."}, "notes": ["The indices and the reflectance, at normal incidence, hold well below the gap and above the vibrations, and the polarisability is by Clausius and Mossotti's relation. A single permittivity is a mean over directions, and the single index and the reflectance follow from the mean electronic permittivity. The principal indices are listed lowest first, and the birefringence is their spread.", "Tensors have x along a and y in the plane of a and b, and a Born tensor is that of the atom at its site's listed position, with a row for each direction of the field. An element's sites are numbered in the structure's order.", "The structure's stability wasn't tested in HSE06.", "The remaining notes are on the crystal's structure and ground state.", "r²SCAN can choose the wrong magnetic order, or give one to a crystal that really has none."], "caution": "Some of these results are doubtful; see the notes after them.", "structure": {"cell": {"a": 7.199, "b": 10.224, "c": 7.316}, "sites": [["Lu", "4c", 0.2469, 0, 0], ["Lu", "4d", 0, 0.2225, 0.3291], ["Lu", "4e", 0.5, 0.2314, 0.752], ["Ru", "4c", 0.2514, 0, 0.5438], ["O", "2a", 0, 0, 0.4568], ["O", "2b", 0.5, 0, 0.6416], ["O", "4d", 0, 0.1356, 0.0605], ["O", "4e", 0.5, 0.1334, 0.0199], ["O", "8f", 0.2132, 0.1288, 0.7417], ["O", "8f", 0.2904, 0.1333, 0.3675]], "relaxed_in": "r²SCAN", "starting_structure": "a guess, made by putting other elements into another crystal's structure, and relaxing or resizing it with learned potentials"}, "values": {"electronic_permittivity": 5.17, "refractive_index": 2.27, "principal_refractive_indices": [2.262, 2.275, 2.283], "birefringence": 0.021, "reflectance_below_the_gap": 0.151, "electronic_polarisability_Å3_per_formula_unit": 18.7, "electronic_permittivity_tensor": [[5.21, 0, 0], [0, 5.17, 0], [0, 0, 5.12]], "born_charges_e": [{"site": "Lu1", "mean": 3.77, "tensor": [[4.01, 0, -0.25], [0, 3.17, 0], [0.08, 0, 4.13]]}, {"site": "Lu2", "mean": 4.07, "tensor": [[3.71, 0, 0], [0, 4.72, -0.01], [0, -0.62, 3.79]]}, {"site": "Lu3", "mean": 4.2, "tensor": [[3.77, 0, 0], [0, 4.93, 0.26], [0, 0.72, 3.9]]}, {"site": "Ru", "mean": 6.49, "tensor": [[7.18, 0, 1.6], [0, 6.0, 0], [0.03, 0, 6.28]]}, {"site": "O1", "mean": -2.83, "tensor": [[-5.77, 0, 0], [0, -1.46, 0], [0, 0, -1.26]]}, {"site": "O2", "mean": -2.77, "tensor": [[-5.46, 0, 0], [0, -1.56, 0], [0, 0, -1.3]]}, {"site": "O3", "mean": -2.62, "tensor": [[-2.29, 0, 0], [0, -2.58, -0.21], [0, -0.05, -2.99]]}, {"site": "O4", "mean": -2.65, "tensor": [[-2.36, 0, 0], [0, -2.69, 0.08], [0, -0.4, -2.9]]}, {"site": "O5", "mean": -2.63, "tensor": [[-2.09, 0.47, 0.27], [0.18, -2.92, -1.07], [0.12, -1.18, -2.88]]}, {"site": "O6", "mean": -2.6, "tensor": [[-2.11, -0.52, 0.29], [-0.19, -3.1, 1.59], [0.06, 1.54, -2.59]]}]}, "ground_state": {"method": "r²SCAN", "program": "dft", "energy_above_hull_meV_per_atom": 0, "magnetic_order": "antiferromagnetic"}, "notes_on_the_results": {"notes": ["Where the gap without exact exchange is narrow or closed, as it is here, HSE06's electronic permittivity can be far off.", "The remaining notes are on the crystal's structure and ground state.", "The crystal's relaxation began in space group Cmcm with 22 atoms in the primitive cell, and didn't keep that symmetry.", "The pattern of the opposed spins is in doubt, since the order that was lowest in rougher runs seems to lack a change of structure by which the ground state gained.", "Without a U, the gap in r²SCAN of a compound with moments on an open d shell can be several times too narrow.", "The ground state leaves out spin–orbit coupling, which is strong on Ru, and can change or remove the moments, and with them the order and any gap."]}, "run_times": {"this_property": ["HSE06 single point (44 atoms, 24 k-points, spin-polarised): 4.2 min on 16 vCPUs (AMD EPYC).", "HSE06 DFPT permittivity and Born charges with their ground state (44 atoms, 24 k-points, further k-points of its own for the field's response, spin-polarised): 37 min on 32 vCPUs (AMD EPYC).", "Together these used 21 vCPU-hours."]}}